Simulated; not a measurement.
{"material": "Im-3m Mo(110) on P6₃/mmc Hf(0001)", "family": "joints between two conductors", "design": {"substrate": "Hf", "film": "Mo", "fit": 1}, "method": "One abrupt interface between two stoichiometric slabs in vacuum, at 0 K, with the film strained to the substrate. Indices are on the axes of each space group's standard setting. Each crystal was relaxed beforehand in r²SCAN+rVV10 in VASP. The learned potential PET-MAD ranked its faces and endings, and with D3 chose the arrangement, and but for magnetic metals and some other magnets set the film's thinning and inner displacements and each slab's far face, which DFT holds as they are. r²SCAN+rVV10 in our DFT code (PAW, 480 eV, dipole correction) relaxed up to 6 Å on each side of the interface, and the same atoms of each slab alone, for up to three pairs of endings. The values are those of the pair with the highest work of separation less the cost of its two cuts, which is the potential's less what the bare slabs gain in DFT.", "check_against_measurements": {"summary": "The works were compared with published values for 30 pairs. The 6 pairs of solid elements, whose values rest on estimated surface energies, were 0.27 J/m² off (root mean square), but the 24 of a metal on a carbide, nitride or boride, mostly measured as liquid drops and then raised by 28% (the median by which the solid metals' calculated surface energies exceed their liquids' measured surface tensions), were 1.3 J/m² too high on average, and their differences hardly beat predicting none (1.15 against 1.26 J/m²). The work functions of 41 faces, nearly all of elements, were 0.31 eV off, and 0.11 eV too low on average. Works between other compounds, and the distance, are unchecked. About a fifth of the library was added after this comparison: most of its magnets, ordered alloys and semimetals, every crystal of over 24 atoms, and those with Pr, Nd or a noble gas.", "properties": {"work of separation": {"bar": "missed, with an error in a change of 1.18 J/m², against a bar of 0.45 and 1.44 for predicting no change", "least_change_taken_as_resolved": "1.45 J/m²"}, "contact potential": {"bar": "missed, with an error in a change of 0.41 eV, against a bar of 0.30 and 0.82 for predicting no change", "least_change_taken_as_resolved": "0.45 eV"}}}, "warnings": ["Nothing tests how far the two crystals would react in time, or whether this interface could be grown. Other faces, endings or oxygen contents can give very different values."], "substrate": {"formula": "Hf", "space_group": "P6_3/mmc", "lattice_lengths_A": [3.183, 3.183, 5.022], "face": "(0001)", "cells_in_the_ending": 1, "outer_planes_before_relaxing": "Hf, Hf at 2.5 Å", "bare_work_function_eV": 4.63}, "film": {"formula": "Mo", "space_group": "Im-3m", "lattice_lengths_A": [3.149, 3.149, 3.149], "face": "(110)", "cells_in_the_ending": 1, "outer_planes_before_relaxing": "Mo, Mo at 2.2 Å", "note": "The lattice lengths are the unstrained crystal's, and the bare levels the strained film's.", "bare_work_function_eV": 4.61}, "fit": "6 cells of Mo(110) on 5 of Hf(0001), with [1-1-1] along [1-100], in 43.9 Å² and 61 atoms; the film is strained by +3.2% and +1.1% in the plane and −1.6% along its normal", "values": {"work_of_separation_J_per_m2": 4.75, "shortest_distance_across_A": 2.61, "contact_potential_eV": -0.01}, "standard_errors": {}, "definitions": {"work_of_separation_J_per_m2": "The energy to part the interface into two relaxed slabs, with the film still strained.", "shortest_distance_across_A": "The shortest distance between an atom of the substrate and one of the film.", "contact_potential_eV": "The film's work function less the substrate's, on the bare faces that join."}, "search": ["the learned potential PET-MAD, with D3's dispersion, relaxed 32 placings, and has a work of separation of 4.90 J/m² for this one", "Hf ends, before relaxing and in one cell of its face, in Hf, Hf at 2.5 Å"], "other_endings": [], "bonding": "shortest distance across 2.61 Å (Mo–Hf, the film's atom first); contacts within 1.17 times their covalent radii and 0.7 Å of both atoms' shortest: Mo–Hf 27.4 per nm² at 2.61–3.34 Å", "structure": {"cell_A": [[0.0, 5.513, 0.0], [-7.957, -2.756, 0.0], [0.0, 0.0, 38.4]], "symbols": "Hf Hf Hf Hf Hf Hf Hf Hf Hf Hf Hf Hf Hf Hf Hf Hf Hf Hf Hf Hf Hf Hf Hf Hf Hf Mo Mo Mo Mo Mo Mo Mo Mo Mo Mo Mo Mo Mo Mo Mo Mo Mo Mo Mo Mo Mo Mo Mo Mo Mo Mo Mo Mo Mo Mo Mo Mo Mo Mo Mo Mo", "substrate_atoms": 25, "positions_from_the_learned_potential_A": [[-4.78, 0.92, 7.58], [-6.37, 1.84, 10.0], [-4.77, 0.92, 12.56], [-6.35, 1.84, 15.08], [-4.67, 0.82, 17.61], [-1.59, 0.92, 7.58], [-3.18, 1.84, 10.0], [-1.59, 0.92, 12.56], [-3.17, 1.82, 15.04], [-1.57, 0.95, 17.64], [-3.19, 3.67, 7.58], [-4.77, -0.92, 10.0], [-3.18, 3.68, 12.56], [-4.79, -0.94, 15.05], [-3.33, 3.54, 17.56], [-6.37, -1.84, 7.58], [-0.0, 1.84, 10.0], [-6.37, -1.84, 12.56], [-0.01, 1.85, 15.08], [-6.45, -1.77, 17.64], [-0.0, 3.67, 7.58], [-1.59, 4.59, 10.0], [-0.0, 3.68, 12.56], [-1.6, 4.6, 15.1], [-7.87, 1.03, 17.58], [-4.15, 0.39, 30.82], [-5.48, -0.53, 28.75], [-4.16, 0.39, 26.55], [-5.48, -0.53, 24.38], [-4.19, 0.41, 22.17], [-5.49, -0.52, 19.99], [-4.15, 3.14, 30.82], [-5.48, 2.23, 28.75], [-4.16, 3.14, 26.55], [-5.48, 2.23, 24.38], [-4.15, 3.17, 22.2], [-5.48, 2.25, 19.98], [-1.5, 2.23, 30.82], [-2.83, 1.31, 28.75], [-1.5, 2.23, 26.55], [-2.83, 1.31, 24.38], [-1.5, 2.21, 22.18], [-2.91, 1.37, 20.03], [-6.81, -1.45, 30.82], [-0.18, 0.39, 28.75], [-6.81, -1.45, 26.55], [-0.17, 0.39, 24.38], [-6.77, -1.47, 22.19], [-0.11, 0.33, 20.03], [-1.5, 4.98, 30.82], [-2.83, 4.06, 28.75], [-1.5, 4.98, 26.55], [-2.83, 4.07, 24.37], [-1.51, -0.51, 22.17], [-2.74, 4.19, 20.05], [-6.81, 1.31, 30.82], [-0.18, 3.15, 28.75], [-6.81, 1.31, 26.55], [-0.17, 3.15, 24.37], [-6.81, 1.3, 22.21], [-0.22, 3.02, 20.08]], "relaxed_positions_A": [[-4.78, 0.92, 7.58], [-6.37, 1.84, 10.0], [-4.77, 0.92, 12.56], [-6.34, 1.84, 15.09], [-4.68, 0.8, 17.59], [-1.59, 0.92, 7.58], [-3.18, 1.84, 10.0], [-1.59, 0.92, 12.56], [-3.18, 1.82, 15.04], [-1.57, 0.98, 17.6], [-3.19, 3.67, 7.58], [-4.77, -0.92, 10.0], [-3.18, 3.68, 12.56], [-4.78, -0.92, 15.05], [-3.32, 3.53, 17.51], [-6.37, -1.84, 7.58], [-0.0, 1.84, 10.0], [-6.37, -1.84, 12.56], [-0.01, 1.87, 15.08], [-6.46, -1.78, 17.6], [-0.0, 3.67, 7.58], [-1.59, 4.59, 10.0], [0.0, 3.68, 12.56], [-1.58, 4.61, 15.11], [-7.86, 1.03, 17.57], [-4.16, 0.38, 30.81], [-5.49, -0.54, 28.74], [-4.16, 0.38, 26.54], [-5.49, -0.54, 24.34], [-4.17, 0.39, 22.16], [-5.49, -0.54, 19.98], [-4.16, 3.13, 30.81], [-5.49, 2.21, 28.74], [-4.16, 3.13, 26.54], [-5.49, 2.21, 24.33], [-4.17, 3.15, 22.19], [-5.49, 2.24, 19.97], [-1.51, 2.21, 30.81], [-2.83, 1.3, 28.74], [-1.51, 2.21, 26.54], [-2.84, 1.29, 24.34], [-1.5, 2.22, 22.16], [-2.91, 1.36, 20.01], [-6.81, -1.46, 30.81], [-0.18, 0.38, 28.74], [-6.81, -1.46, 26.54], [-0.19, 0.38, 24.34], [-6.8, -1.48, 22.17], [-0.13, 0.29, 20.03], [-1.51, 4.97, 30.81], [-2.83, 4.05, 28.74], [-1.51, 4.97, 26.54], [-2.84, 4.05, 24.33], [-1.52, -0.55, 22.16], [-2.78, 4.19, 20.02], [-6.81, 1.29, 30.81], [-0.18, 3.13, 28.74], [-6.81, 1.3, 26.54], [-0.18, 3.13, 24.33], [-6.81, 1.28, 22.2], [-0.22, 2.97, 20.04]], "largest_force_eV_per_A": 0.075}, "run_times": ["structure search with the learned potential PET-MAD and D3 (61 atoms): 112 s on 16 vCPUs (Intel Xeon).", "r²SCAN+rVV10 relaxation of a slab in our DFT code, 2 runs (36 to 61 atoms): 141 to 309 s each on 16 vCPUs (Intel Xeon).", "r²SCAN+rVV10 single point of a slab in our DFT code, 3 runs (25 to 61 atoms): 26 to 118 s each on 16 vCPUs (AMD EPYC).", "r²SCAN+rVV10 relaxation of a slab in our DFT code (25 atoms): 180 s on 16 vCPUs (Intel Xeon)."]}